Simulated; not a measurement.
{"formula": "YO(NO3)", "space_group": "Aem2", "property": "spin–orbit splittings at the band edges", "method": {"name": "r²SCAN with spin–orbit coupling", "program": "dft", "known_error": "In our tests on 11 semiconductors with no atom heavier than tellurium, r²SCAN's split-off energies were typically 5% under the measured ones (in Carrier and Wei, arXiv:cond-mat/0403409), while its gaps are usually too narrow, and its spin splittings have had only one test against measurement (Sakano et al., arXiv:1205.3005)."}, "notes": ["The bands, and so the gap, were made self-consistent with spin–orbit coupling, with no atom moved.", "Coordinates of k are in the reciprocal axes of the conventional cell.", "The remaining notes are on the crystal's structure and ground state.", "The gap in r²SCAN+rVV10 is typically 20 to 30% too narrow, by our tests."], "values": {"r²SCAN_gap_without_the_coupling_eV": 3.38, "r²SCAN_gap_with_the_coupling_eV": 3.38, "valence_top_at": "near k = (0, 0.01, 1)", "conduction_bottom_at": "near k = (0.5, 0.01, 1)", "valence_spin_splitting_meV": 0, "valence_spin_splitting_coefficient_α_eV_Å": "under 0.05", "conduction_spin_splitting_meV": 0, "conduction_spin_splitting_coefficient_α_eV_Å": "under 0.05"}, "structure": {"cell": {"a": 9.506, "b": 5.438, "c": 5.556}, "sites": [["Y", "4c", 0.119, 0.25, 0], ["N", "4c", 0.3471, 0.25, 0.3724], ["O", "4a", 0, 0, 0.2408], ["O", "4c", 0.452, 0.25, 0.489], ["O", "8d", 0.2851, 0.0518, 0.3019]], "relaxed_in": "r²SCAN+rVV10", "starting_structure": "a calculated one from the Alexandria database"}, "ground_state": {"method": "r²SCAN+rVV10", "program": "dft", "energy_above_hull_meV_per_atom": 34, "magnetic_order": "none"}, "notes_on_the_results": {"notes": ["Without the coupling, neither edge is a threefold level that lies clear of the other bands, so no split-off energy is given.", "Spins at the valence edge: the band's two branches lie within 1 meV of each other. Near the zone-boundary point k = (0, 0, 1) they have no splitting that is linear in k, or one with a coefficient under 0.05 eV Å. The fit gives about 0.012, which is too small to be resolved here.", "Spins at the conduction edge: the band's two branches lie within 1 meV of each other. Near the zone-boundary point k = (0.5, 0, 1) they have no splitting that is linear in k, or one with a coefficient under 0.05 eV Å.", "The remaining notes are on the crystal's structure and ground state.", "The crystal lies 34 meV per atom above another structure of this formula, one from Alexandria in space group Pcca."]}, "run_times": {"this_property": ["r²SCAN single point, 2 runs (12 atoms): 9 s (64 k-points) and 19 s (256 k-points) on 4 vCPUs (AMD EPYC).", "r²SCAN single point with band energies, 2 runs (12 atoms, 64 k-points): 10 s (bands at 23 k-points) and 17 s (bands at 98 k-points) on 4 vCPUs (AMD EPYC).", "r²SCAN+SOC single point with band energies (12 atoms, 64 k-points, with a search for the band edges over many further k-points): 18 s on 16 vCPUs (AMD EPYC).", "Together these used 8.5 vCPU-minutes."]}}